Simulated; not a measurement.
{"formula": "Ti3Ta2Nb2", "space_group": "C2/m", "property": "relaxed structure and formation energy", "method": {"name": "r²SCAN", "program": "dft", "known_error": "On alloys and other crystals with few anions or none in our tests, it missed measured formation enthalpies by 0.05 eV per atom and volumes by 1.5% on average. Its competing phases and elements may have used any of our builds. Put on one zero, their energies agreed within 0.13 meV per atom in nine of ten, but about one magnetic run in fifty ended in another state."}, "notes": ["A learned potential took the relaxation's first steps, and DFT finished it. No distortion of lower symmetry was looked for, except any that an order of spins or orbitals brings, so the crystal may be unstable against one.", "The values with spin–orbit coupling rest on a further run, with no atom moved. All the others leave it out.", "The hull is built from a list of measured and predicted phases of these elements, in the same method. Most of those were relaxed by a learned potential and then loosely by DFT, which in a few left the potential's cell as it was.", "In our tests the cohesive energies of 22 transition metals missed by 0.4 eV per atom on average, and a compound carries its elements' errors in proportion.", "The states at the Fermi level are averaged over about 0.1 eV.", "A label such as Ti1 counts that element's sites, in the structure's order.", "The formation energy is relative to ω-Ti (lower in r²SCAN than its usual form), bcc Ta and bcc Nb.", "Our list of phases has no other structure of this formula, so none was compared."], "values": {"formation_energy_eV_per_atom": 0.057, "energy_above_hull_meV_per_atom": 60, "cohesive_energy_eV_per_atom": 6.06, "band_gap_eV": 0.0, "states_at_fermi_level_per_eV_per_atom": 1.54, "unenhanced_sommerfeld_coefficient_mJ_per_K2_per_mol_of_atoms": 3.63, "density_g_per_cm3": 9.3, "volume_Å3_per_atom": 17.64, "magnetic_order": "none", "formation_energy_with_spin_orbit_eV_per_atom": 0.053, "band_gap_with_spin_orbit_eV": 0.0, "states_at_fermi_level_with_spin_orbit_per_eV_per_atom": 1.55, "dimensions_of_bonding": 3, "is_polar": false, "nearest_neighbours_Å": {"Nb–Nb": 2.74, "Ta–Nb": 2.78, "Ti–Nb": 2.85, "Ti–Ta": 2.85}, "neighbours": {"Ti1": "6 Nb (4 at 2.85 and 2 at 3.26 Å), 6 Ti (4 at 2.90 and 2 at 3.28 Å) and 2 Ta at 3.18 Å", "Ti2": "5 Ta (2 at 2.85, 2 at 2.86 and 1 at 3.16 Å), 4 Nb (2 at 2.86, 1 at 3.29 and 1 at 3.40 Å) and 5 Ti (2 at 2.90, 1 at 3.12 and 2 at 3.28 Å)", "Ta": "3 Nb (2 at 2.78 and 1 at 3.38 Å), 6 Ti at 2.85 to 3.18 Å and 5 Ta (2 at 2.86, 2 at 3.28 and 1 at 3.46 Å)", "Nb": "4 Nb (2 at 2.74 and 2 at 3.28 Å), 3 Ta (2 at 2.78 and 1 at 3.38 Å) and 7 Ti (4 at 2.85 to 2.86 and 3 at 3.26 to 3.40 Å)"}, "lowest_mixture_of_other_formulas": [{"formula": "Ta2Nb3", "space_group": "C2/m", "share_of_atoms": 0.476, "formation_energy_eV_per_atom": -0.005, "structure_is_by_analogy": true}, {"formula": "Ti", "share_of_atoms": 0.429}, {"formula": "Ta", "space_group": "P-42_1m", "share_of_atoms": 0.095, "formation_energy_eV_per_atom": -0.01, "lies_below_the_elements_reference": true, "structure_is_from": "the Materials Project"}], "energy_above_that_mixture_meV_per_atom": 60}, "structure": {"cell": {"a": 10.455, "b": 3.284, "c": 7.267, "beta": 98.08}, "sites": [["Ti", "2a", 0, 0, 0], ["Ti", "4i", 0.4263, 0, 0.2975], ["Ta", "4i", 0.1464, 0, 0.4142], ["Nb", "4i", 0.2842, 0, 0.8638]], "relaxed_in": "r²SCAN", "before_relaxation": {"source": "a calculated one from the Alexandria database", "space_group": "C2/m", "cell": {"a": 10.435, "b": 3.293, "c": 7.31, "beta": 98.28}, "sites": [["Ti", "2a", 0, 0, 0], ["Ti", "4i", 0.425, 0, 0.2945], ["Ta", "4i", 0.145, 0, 0.4176], ["Nb", "4i", 0.2857, 0, 0.8616]]}}, "notes_on_the_results": {"notes": ["No lower state came from starting with parallel or opposed spins."]}, "run_times": {"relaxation_and_ground_state": ["The learned potential PET-MAD, first guess at the structure, which DFT may not use (7 atoms): 15 s on 4 vCPUs (AMD EPYC).", "r²SCAN single point, 16 runs (7 atoms): from 8 s (384 k-points, light settings) to 32 s (288 k-points, spin-polarised, light settings) on 4 vCPUs (AMD EPYC), summing to 5.2 min.", "r²SCAN single point, 5 runs: from 6 s (7 atoms, 750 k-points) to 24 s (14 atoms, 162 k-points, spin-polarised, light settings) on 16 vCPUs (AMD EPYC), summing to 78 s.", "r²SCAN relaxation (7 atoms, 375 k-points, 8 steps): 16 s on 16 vCPUs (Intel Xeon).", "r²SCAN single point with band energies (7 atoms, 384 k-points, bands at 482 k-points): 11 s on 16 vCPUs (AMD EPYC).", "r²SCAN single point with density of states (7 atoms, 144 k-points, 1,152-point k-mesh for the density of states): 7 s on 16 vCPUs (AMD EPYC).", "r²SCAN+SOC single point with density of states (7 atoms, 144 k-points, 1,152-point k-mesh for the density of states): 16 s on 16 vCPUs (AMD EPYC).", "Together these used 56 vCPU-minutes."]}}